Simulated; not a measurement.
{"formula": "ZrS2", "space_group": "P6_3mc", "property": "point defect", "of": {"defect": "Nb on Zr's site"}, "method": {"name": "r²SCAN+rVV10 supercell at one k-point, searched from several starting structures in PBEsol, corrected for its size, and set against HSE06's band edges", "program": "VASP 6.6.1, with our DFT code for the band edges and the permittivity, and pydefect 0.10.1 for the correction"}, "notes": ["Charges from +1 to −1 were calculated, in a supercell of 54 atoms whose images lie 11.0 Å apart. There, at one mean-value k-point, away from Γ, VASP relaxed ten defect structures with PBEsol, and then, with r²SCAN+rVV10, the best at each charge that the defect held. A relaxation stops, often at its first step in the second functional, once it is predicted to gain under 4 meV more in the first or 8 meV in the second, and that gain is counted. One that runs out of steps may have up to 50 meV left. The size correction (after Kumagai and Oba) uses a static permittivity of 5 to 43 by axis.", "Where Nb has a partly filled d or f shell, its levels are less sure, since r²SCAN misplaces such a shell.", "The remaining notes are on the crystal's structure and ground state.", "The gap in r²SCAN+rVV10 is typically 20 to 30% too narrow, by our tests."], "caution": "Some of these results are doubtful; see the notes after them.", "structure": {"cell": {"a": 3.677, "c": 11.854}, "sites": [["Zr", "2b", "1/3", "2/3", 0], ["S", "2a", 0, 0, 0.1216], ["S", "2b", "1/3", "2/3", 0.3785]], "relaxed_in": "r²SCAN+rVV10", "starting_structure": "a calculated one from the Open Quantum Materials Database"}, "values": {"host_band_gap_eV": 1.78, "stable_charges": [1, 0, -1], "transition_levels": [{"charges": "+1/0", "above_valence_band_eV": 1.0, "below_conduction_band_eV": 0.79, "kind": "electron localised at the defect"}, {"charges": "0/-1", "above_valence_band_eV": null, "below_conduction_band_eV": null}], "formation_energy_with_fermi_level_at_valence_band_top_eV": {"+1": -0.3, "0": 0.7, "-1": 2.27}, "formation_energy_with_fermi_level_in_mid_gap_eV": 0.59, "growth_for_these_energies": {"favours_the_defect": "most", "chemical_potentials_from_elements_at_0_K_eV": {"Nb": -2.92, "Zr": -4.61}, "in_equilibrium_with": ["solid ZrS₃ from the Materials Project", "solid Nb₃S₅ from the Materials Project"]}, "unpaired_electrons": {"+1": 0, "0": 1, "-1": 2}, "capture_of_a_carrier": {"charge_before": 0, "captures": "hole", "zero_phonon_line_eV": 1.0, "relaxation_energy_eV": 0.3, "mean_phonon_energy_meV": 35, "huang_rhys_factor": 8.7, "classical_barrier_to_nonradiative_capture_eV": 0.4, "emission_peak_if_radiative_eV": 0.69, "emission_width_at_300_K_eV": 0.32}}, "ground_state": {"method": "r²SCAN+rVV10", "program": "our DFT code", "energy_above_hull_meV_per_atom": 0, "magnetic_order": "none"}, "notes_on_the_results": {"notes": ["Aligned by the mean electrostatic potential, HSE06's valence-band top lies 0.31 eV below r²SCAN+rVV10's, and its conduction-band bottom 0.19 eV above r²SCAN+rVV10's, whose gap is 1.29 eV with the supercell's settings. Unless it is said below, a deep level stays put while those edges move, so its depth changes by that edge's shift.", "At the level (+1/0) the electron is localised on a single Nb (one with 6 S neighbours). Its energy is taken from the orbital that it fills, in the distorted cell with that orbital empty, since r²SCAN would spread it out, and moves with the conduction-band bottom from r²SCAN to HSE06. The level (0/−1) isn't settled, since if the localised electron comes out too deep, it comes out too near the conduction band. The crossing (+1/−1) doesn't depend on that, and lies 1.29 eV above the valence-band top.", "At a charge of +1, it has 6 S at 2.45 to 2.52 Å, where Zr had 6 S at 2.57 Å. At a charge of −1, with two unpaired electrons and 73% of the atoms' spin on one Nb, it has 6 S at 2.54 to 2.59 Å, where Zr had 6 S at 2.57 Å. At a charge of 0 the defect has the localised electron. 61% of its orbital is on one Nb, with 15% in all on two Zr nearby. The Nb's 6 bonds to S, of 2.45 to 2.52 Å, change by between −0.02 and +0.06 Å.", "At a charge of 0 the defect can capture a hole from the valence-band top, which frees 1.00 eV. The atoms then move, by 1.5 amu^½ Å in mass-weighted distance, and give 0.30 eV to phonons, so the emission peaks at 0.69 eV. Of that relaxation, 0.19 eV is the correction for the cell's size, mostly for the ions' polarisation beyond it. The motion and its forces are only those within the cell. By the forces that set off that motion, the phonons' mean energy is 35 meV, and so the Huang–Rhys factor is 8.7. That makes the band 0.24 eV wide at half its height in the cold, and 0.32 eV at 300 K. The two states' parabolas cross 0.40 eV up, which is the classical barrier to capture without light. Any error in HSE06's gap passes into these energies. Stiff modes rule the phonons' mean energy, so the Huang–Rhys factor is a lower bound. In our tests in GaN, this method's emission peaks were 0.15 to 0.9 eV too low.", "These numbers aren't settled, and are only for information. Counted from the valence-band top, the runs put the level (0/−1) at 1.58 eV.", "With the Fermi level less than 0.30 eV above the valence-band top its energy is below zero, so it would form until it had pushed the Fermi level back.", "The charge 0 is stable by only 0.29 eV, which is within this method's error, so it may not be stable at all. Each charge's spin was chosen at a k-point that splits degenerate levels, and in PBEsol unless another came close there, so a higher one may be the true one. Only the nearest neighbours are listed, so longer bonds may be left out."], "on_the_method": {"known_error": "Twenty donors' levels were 0.15 eV from measured ones on average, but the seven deeper than 0.1 eV were 0.4 off and the worst 1.4; formation energies were 0.5 eV off for Schottky and Frenkel pairs, nearly all in halides, and a like calculation of neutral oxygen vacancies was 0.8 eV off."}}, "run_times": {"this_property": ["Our DFT code, r²SCAN single point, 2 runs (6 atoms): 6 s (72 k-points) and 8 s (400 k-points) on 4 vCPUs (AMD EPYC).", "Our DFT code, r²SCAN single point with band energies, 4 runs (6 atoms): from 6 s (72 k-points, bands at 24 k-points) to 9 s (72 k-points, bands at 64 k-points) on 4 vCPUs (AMD EPYC), summing to 30 s.", "Our DFT code, HSE06 single point with band energies (6 atoms, 192 k-points, bands at 1 k-point): 22 s on 16 vCPUs (AMD EPYC).", "Our DFT code, r²SCAN DFPT Γ-point phonons, permittivity and Born charges with their ground state (6 atoms, 192 k-points, 576-point k-mesh for the density and further k-points of its own for the field's response): 22 s on 16 vCPUs (AMD EPYC).", "pydefect, finite-size charge corrections, 16 runs: 2 to 4 s each on 4 vCPUs (AMD EPYC), summing to 48 s.", "Its runs, timed or not, include those on the perfect crystal, and any on an element, but not those behind its hull of competing phases."]}}